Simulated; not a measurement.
{"formula": "La10Ga3Ge3", "space_group": "P-62m", "property": "magnetic moments under pressure", "method": {"name": "r²SCAN, from cells of slightly less and more volume with the shape and atoms relaxed, at 0 K", "program": "dft", "known_error": "In our tests of r²SCAN on three strongly magnetic metals, the net moment's fall with pressure was within 12% of the measured one in two of them, but three times too small in YFe₂, and in 29 crystals whose d ln m/d ln V was 1 or more, another meta-GGA found no magnetic order in half, and typically differed by a factor of two in the rest."}, "caution": "Some of these results are doubtful; see the notes after them.", "values": {"log_moment_slope_with_log_volume": null, "hydrostatic_bulk_modulus_GPa": 45.4}, "structure": {"cell": {"a": 8.966, "c": 7.18}, "sites": [["La", "3f", 0.2416, 0, 0], ["La", "3g", 0.7501, 0, 0.5], ["La", "4h", "1/3", "2/3", 0.2493], ["Ga", "3f", 0.5958, 0, 0], ["Ge", "3g", 0.3936, 0, 0.5]], "relaxed_in": "r²SCAN", "starting_structure": "a calculated one from the Alexandria database"}, "ground_state": {"method": "r²SCAN", "program": "dft", "energy_above_hull_meV_per_atom": 56, "magnetic_order": "ferromagnetic", "kind_of_order_is_decided_in_this_method": false}, "notes_on_the_results": {"notes": ["With 2% less and more volume (steps of 0.02 in ln V), and the shape and atoms relaxed, in the same magnetic order, the pressure changes by +0.93 and −0.88 GPa, which is a bulk modulus of 45.4 GPa. Each 1% of volume changes a by 0.23% and c by 0.53%.", "The moments are too weak for a slope, at 0.049 μB per atom. From the squeezed cell to the stretched one, the integral of the spin density's size is 0.046, 0.049 and 0.052 μB per atom.", "Its elastic constants didn't settle whether the structure is mechanically stable, and these results are for it with its symmetry kept.", "The remaining notes are on the crystal's structure and ground state.", "The magnetic order is undecided, since a rougher run with opposed spins, which are slight within the atomic spheres, ended near or below parallel spins and wasn't followed up. DFT often gives a metal weak moments that the real one lacks, so this one's may not be real."]}, "run_times": {"this_property": ["r²SCAN relaxation in a fixed cell, 5 runs (16 atoms, 252 k-points, spin-polarised): from 2.2 min (2 steps) to 6.4 min (4 steps) on 16 vCPUs (Intel Xeon), summing to 20 min."]}}